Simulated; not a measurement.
{"formula": "Rb2KTlCl4", "space_group": "P2/m", "property": "band gap", "method": {"name": "HSE06, without phonons or spin–orbit coupling, but for the values that name the coupling", "program": "dft", "known_error": "In our tests on ten halides of Tl or Pb, HSE06 without spin–orbit coupling missed the measured gap by 0.3 eV on average, either way."}, "notes": ["The change that spin–orbit coupling makes to the gap is from HSE06 made self-consistent with it.", "In our tests on five halides of Tl or Pb, HSE06's gap with the coupling was 0.4 to 1.0 eV narrower than the measured one.", "Coordinates of k are in the reciprocal axes of the conventional cell."], "values": {"band_gap_eV": 5.03, "gap_type": "indirect", "valence_top_at": "zone-boundary point k = (0.5, 0.5, 0)", "conduction_bottom_at": "zone-boundary point k = (0.5, 0, 0)", "least_direct_gap_eV": 5.1, "least_direct_gap_at": "zone-boundary point k = (0.5, 0, 0)", "band_gap_with_spin_orbit_eV": 4.79, "least_direct_gap_with_spin_orbit_eV": 4.86}, "structure": {"cell": {"a": 7.845, "b": 4.54, "c": 7.891, "beta": 109.41}, "sites": [["Rb", "1a", 0, 0, 0], ["Rb", "1f", 0, 0.5, 0.5], ["K", "1e", 0.5, 0.5, 0], ["Tl", "1g", 0.5, 0, 0.5], ["Cl", "2m", 0.2608, 0, 0.7577], ["Cl", "2n", 0.2576, 0.5, 0.2478]], "relaxed_in": "r²SCAN+rVV10", "starting_structure": "a calculated one from the Alexandria database"}, "ground_state": {"method": "r²SCAN+rVV10", "program": "dft", "energy_above_hull_meV_per_atom": 14, "band_gap_eV": 4.41, "band_gap_with_spin_orbit_eV": 4.16, "magnetic_order": "none"}, "run_times": {"this_property": ["HSE06 single point with band energies, 2 runs (8 atoms, bands at 2 k-points): 9 s (18 k-points) and 10 s (16 k-points) on 16 vCPUs (Intel Xeon).", "HSE06+SOC single point with band energies (8 atoms, 18 k-points, bands at 2 k-points): 28 s on 16 vCPUs (AMD EPYC).", "Together these used 13 vCPU-minutes."]}}